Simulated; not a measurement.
{"formula": "P2N6H10S", "space_group": "P2_1/c", "property": "point defect", "of": {"defect": "H vacancy", "site": ["H", "4e", 0.4687, 0.2347, 0.7032]}, "method": {"name": "HSE06 supercell at one k-point, with the atoms held where r²SCAN+rVV10 left them after a search in PBEsol, and corrected for its size", "program": "VASP 6.6.1, with our DFT code for the band gap and the permittivities, and pydefect 0.10.1 for the correction"}, "notes": ["Only the nearest neighbours are listed, so longer bonds may be left out.", "The remaining notes are on the crystal's structure and ground state.", "In a crystal of molecules, the gap in r²SCAN+rVV10 was typically 35 to 45% narrower than by G₀W₀ in our tests."], "caution": "Some of these results are doubtful; see the notes after them.", "values": {"host_band_gap_eV": 5.65, "stable_charges": [1, -1], "transition_levels": [{"charges": "+1/-1", "above_valence_band_eV": 1.59, "below_conduction_band_eV": 4.06}]}, "structure": {"cell": {"a": 9.954, "b": 7.555, "c": 9.862, "beta": 107.38}, "sites": [["P", "4e", 0.1345, 0.0851, 0.2152], ["P", "4e", 0.3074, 0.6985, 0.6583], ["N", "4e", 0.0125, 0.5631, 0.2424], ["N", "4e", 0.0803, 0.2203, 0.0761], ["N", "4e", 0.1689, 0.6159, 0.6813], ["N", "4e", 0.2995, 0.5895, 0.1267], ["N", "4e", 0.339, 0.6026, 0.523], ["N", "4e", 0.4389, 0.6881, 0.8076], ["H", "4e", -0.0053, 0.1758, -0.0031], ["H", "4e", 0.0186, 0.0389, 0.6769], ["H", "4e", 0.0581, 0.6766, 0.2208], ["H", "4e", 0.1569, 0.242, 0.5329], ["H", "4e", 0.2691, 0.542, 0.0261], ["H", "4e", 0.263, 0.5242, 0.4601], ["H", "4e", 0.2971, 0.4998, 0.2027], ["H", "4e", 0.3993, 0.6631, 0.4693], ["H", "4e", 0.4516, 0.5649, 0.8517], ["H", "4e", 0.4687, 0.2347, 0.7032], ["S", "4e", 0.2975, 0.2078, 0.3538]], "relaxed_in": "r²SCAN+rVV10", "starting_structure": "a calculated one from the Materials Project"}, "ground_state": {"method": "r²SCAN+rVV10", "program": "our DFT code", "energy_above_hull_meV_per_atom": 0, "magnetic_order": "none"}, "notes_on_the_results": {"notes": ["Charges from +3 to −1 were calculated, in a supercell of 152 atoms whose images lie 11.7 Å apart. There, at one mean-value k-point, away from Γ, VASP relaxed eleven defect structures with PBEsol, and then, with r²SCAN+rVV10, the best at each charge that the defect held. A relaxation stops, often at its first step in the second functional, once it is predicted to gain under 4 meV more in the first or 8 meV in the second, and that gain is counted. One that runs out of steps may have up to 50 meV left. The size correction (after Kumagai and Oba) uses a static permittivity of 4.4 to 6.3 by axis. Of three sites it is on the one that is lowest at a charge of −1, by 0.03 and 0.11 eV in PBEsol. Its other charges were started only there, and on another site its levels may differ. Of the ten sites that H has, only three were calculated.", "VASP then ran HSE06 on three of the defect's structures and on the perfect cell, with the atoms held. Those are the states that were stable in r²SCAN or might become so, and the hybrid hasn't tested any other charge. The valence-band top is the perfect cell's highest level, moved by r²SCAN's step from its k-point to the true top, and the gap of 5.7 eV is HSE06's by our DFT code.", "As the Fermi level rises through the gap, the defect's charge goes from +1 to −1. (+1/−1) lies 1.59 eV above the valence-band top and 4.06 eV below the conduction-band bottom. It takes more than one electron at once (negative U), and there the charge 0 lies 0.29 eV higher.", "Counting from the valence-band top, the study from r²SCAN+rVV10's energies, in the same gap, has (+1/−1) at 1.47 eV.", "At a charge of −1, its nearest N (at first 1.02 Å away) moves about 0.05 Å outwards. At a charge of +1, one N atom nearby moves 1.1 Å towards the site, and then has 2 H at 1.02 Å and 1 P at 1.64 Å, while 2 other N atoms move 0.6 to 0.9 Å towards the site, and one N and one S have formed a bond of 1.74 Å.", "At a charge of 0, HSE06 leaves a force of 1.1 eV/Å, net of any in the perfect cell, on an atom of a localised state that misses being stable by 0.29 eV, so that state might gain up to some tenths of an eV by relaxing.", "HSE06 often makes so wide a gap too narrow, by a few tenths of an eV or, in the widest, by over 2 eV, so levels may lie further from one edge or both than is given, and one just inside the true gap may be missed."], "on_the_method": {"known_error": "This sort of defect wasn't checked systematically, but donors' levels deeper than 0.1 eV were 0.3 eV from measured ones on average, and anion vacancies' 0.5 eV."}}, "run_times": {"this_property": ["Our DFT code, r²SCAN single point, 2 runs (76 atoms): 9 s (18 k-points) and 29 s (60 k-points) on 16 vCPUs (Intel Xeon).", "Our DFT code, r²SCAN single point with band energies, 3 runs (76 atoms): from 8 s (18 k-points, bands at 5 k-points) to 42 s (18 k-points, bands at 68 k-points) on 16 vCPUs, summing to 73 s.", "Our DFT code, HSE06 single point (76 atoms, 8 k-points): 89 s on 32 vCPUs (Intel Xeon).", "Our DFT code, r²SCAN DFPT Γ-point phonons, permittivity and Born charges with their ground state (76 atoms, 18 k-points, further k-points of its own for the field's response): 4.8 min on 16 vCPUs (Intel Xeon).", "pydefect, finite-size charge corrections, 17 runs: 2 to 3 s each on 4 vCPUs, summing to 37 s.", "Its runs, timed or not, include those on the perfect crystal, and the semilocal search for the defect's structures."]}}